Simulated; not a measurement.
{"fragment": "OH", "formula": "HO", "covered_by": "CH2CHCH2*, 3 in the cell, or 2.8 a nm²", "face": "Rh(211)", "about": "Part of a network of reactions for the thermal atomic layer deposition of Rh on itself. The slab was cut from the crystal at rev-vdW-DF2's lattice (a = 3.811 Å), and is 8.4 Å thick, with its lowest 50% of atoms held. It has (111) terraces three atoms wide, between (100) steps. In rev-vdW-DF2's tests of this slab with Cl, CO and an adatom, a finer k-mesh than the energies' moved an energy of adsorption by up to 0.02 eV (1.3%), a wider cell (where the site was the same) by 0.006 eV (0.4%), and more held layers by 0.03 eV (1.7%), where the percentages are of those energies' mean size. The clean slab has no moment in rev-vdW-DF2, but r²SCAN+rVV10 has a magnetic state that is 2 meV an atom lower, which isn't used.", "method": "Plane-wave PAW DFT in our DFT code. rev-vdW-DF2 made the structures and vibrations, from starts that learned potentials proposed, and r²SCAN+rVV10, optB88-vdW and RPBE are single points on those structures. optB88-vdW is close kin to rev-vdW-DF2, so their agreement shows little. RPBE has no dispersion, so it binds large fragments too weakly, to the slab and to each other. A star marks what is adsorbed. Energies are electronic, with no zero-point energy unless they say so. PET-MAD ran with D3 dispersion. The slab is Rh72, with its lowest 36 atoms held, in a cell of 1.07 nm² by 25 Å, with a dipole correction. Its k-mesh is 2×2 shifted for structures and 3×3 for energies, which are extrapolated from a Gaussian smearing of 0.2 eV. Each energy had a search for lower electronic states. rev-vdW-DF2's also tested for a magnet, and the other methods have spin only where it found one. In a bond or a structure the slab's atoms are marked (s) and the layer's (l), and z is from the slab's highest atom under the layer alone. Atoms count as bonded within 1.22 times the sum of their covalent radii plus 0.1 Å, and hollows of different stacking aren't told apart. Wavenumbers are with the slab held still, so by the reduced mass the stretch of a bond to one of its atoms is too low, by up to about half where that atom is much the lighter. The layer is held still too, so the stretch of a heavy atom's bond to one of its light atoms can be several times too low. The layer's copies are spectators, and whatever the equation names is added to them. Every structure has that same count, which stay whole on the slab but are arranged anew, and its energy is taken against the layer alone, as its own search arranged it, which needn't be the lowest way. What is added can squeeze the spectators into the rest of a small cell, which can cost more than on a wide face at this coverage. Only a metal atom that is added, bare or in a complex, may bond to spectators, and not if one of its ligands is their like. Any other bond to one counts as another species, and so as another step. Whether such a layer would form, or last at a process's temperature, isn't tested here.", "the_layer_alone_in_rev-vdW-DF2": {"copies_by_their_bonds": {"C to 1 Rh (×3)": 3}}, "known_errors": ["Against 9 binding energies of H, O and small molecules on Ru, Rh and Ir, derived from measurements, the mean absolute error was 0.33 eV (29% of the mean size) in rev-vdW-DF2, 0.49 (43%) in r²SCAN+rVV10, 0.33 (29%) in optB88-vdW and 0.29 (25%) in RPBE. In rev-vdW-DF2, all of them were too strong. RPBE's error is mostly that of NH₃ and two alkanes, which it binds too weakly or not at all. In rev-vdW-DF2, 7 differences between them of over 0.2 eV (0.61 on average) were 25% off, and 100% had the right sign. So rev-vdW-DF2 missed our pass mark (0.2 eV and 25%, with differences under 50% off and 85% right in sign). Trends between faces are barely tested. No measured case had a halogen, a precursor or a large ligand, or was on Mo or a compound.", "That check is of clean faces. Among spectators only two values were checked, water's binding among O on Ru and CO's barrier to burning among O on Rh (with 0.44 of a layer, against the measured 0.5), and the mean absolute error was 0.18 eV (20% of the mean size) in rev-vdW-DF2, 0.33 (37%) in r²SCAN+rVV10, 0.18 (21%) in optB88-vdW and 0.27 (30%) in RPBE. These are too few for a pass.", "A lower arrangement may exist. A fragment that is no step's reactant has seldom had such a start.", "Of 161 random states and tops on covered faces, a search twice as long from another seed found one lower by over 0.1 eV for 29 (18%), by 1.12 eV at most, and only a higher one for 25. It found one for 1 of the 2 that had none.", "In 14 random cases with no spin in the narrower cells, VASP's r²SCAN+rVV10 gave the saddles' heights over their two ends within 0.008 eV of this program's on average (1.0% of their mean size), and 0.04 eV at worst."], "search": "The learned potential PET-MAD relaxed 68 starts, and then 32 changes to the lowest. Some were set aside, as a spectator broke up (6 starts); it bonded to a spectator (5 starts). Another learned potential relaxed the lowest again. DFT relaxed 4 of the proposed structures.", "reaction": "H2O(g) → OH* + 0.5 H2(g)", "its_energy_eV": {"covered": {"rev-vdW-DF2": -0.25, "r²SCAN+rVV10": -0.37, "optB88-vdW": -0.33, "RPBE": 0.34, "range": "0.71 eV, 220% of their mean size (0.12 eV without RPBE)", "signs": "differ, but only by RPBE's"}, "clean": {"rev-vdW-DF2": -0.58, "r²SCAN+rVV10": -0.7, "optB88-vdW": -0.62, "RPBE": -0.2}}, "rise_from_the_clean_face_eV": {"rev-vdW-DF2": 0.33, "r²SCAN+rVV10": 0.33, "optB88-vdW": 0.29, "RPBE": 0.54, "range": "0.25 eV, 67% of their mean size (0.04 eV without RPBE)", "signs": "agree"}, "in_rev-vdW-DF2": {"bonded": "O to 2 Rh", "bonded_on_the_clean_face": "O to 2 Rh", "bonds_to_the_slab_Å": {"O1–Rh(s)": [2.1, 2.11]}, "own_bonds_Å": {"O1–H2": 0.98}, "bader_charge_e": -0.47, "bader_charges_e": {"O1": -1.01, "H2": 0.54}, "work_function_eV": {"the_layer_alone": 4.25, "with_it": 4.33}, "wavenumbers_cm-1": "140 259 399 695 711 3576", "to_the_nearest_spectators_Å": ["O1–H(l) 2.24", "O1–H(l) 3.10", "O1–H(l) 3.14"], "structure_Å": "O1 0.00 0.00 1.46; H2 0.63 0.75 1.51; Rh(s) -1.37 0.47 -0.06; Rh(s) 0.69 -1.27 -0.07; H(l) -1.15 -1.83 2.02; H(l) 1.68 -2.41 2.44; H(l) -2.29 1.93 2.40"}, "run_times": ["a search for a fragment's layers with the learned potential PET-MAD (152 atoms): 5,100 s on 16 vCPUs (AMD EPYC).", "anneals by molecular dynamics, and relaxations with a learned potential, and not DFT (96 atoms): 37 s on one shared H100.", "relaxations with a learned potential, and not DFT, 2 runs (96 to 98 atoms): 2 s each on one shared H100.", "rev-vdW-DF2 relaxation of a slab in our DFT code, 8 runs (96 to 98 atoms): 194 to 557 s each on 16 vCPUs (AMD EPYC, Intel Xeon).", "rev-vdW-DF2 single point on a slab in our DFT code, with a search for lower electronic states, 4 runs (96 to 98 atoms): 27 to 535 s each on 16 vCPUs (AMD EPYC).", "a search for a fragment's poses with the learned potential PET-MAD (74 atoms): 96 s on 16 vCPUs (AMD EPYC).", "a search for a fragment's poses among spectators with the learned potential PET-MAD (98 atoms): 491 s on 16 vCPUs (AMD EPYC).", "r²SCAN+rVV10 single point on a slab in our DFT code, with a search for lower electronic states, 2 runs (96 to 98 atoms): 368 to 517 s each on 16 vCPUs (Intel Xeon).", "optB88-vdW single point on a slab in our DFT code, with a search for lower electronic states, 2 runs (96 to 98 atoms): 60 to 161 s each on 16 vCPUs (AMD EPYC, Intel Xeon).", "RPBE single point on a slab in our DFT code, with a search for lower electronic states, 2 runs (96 to 98 atoms): 71 to 73 s each on 16 vCPUs (Intel Xeon).", "rev-vdW-DF2 force constants of an adsorbate by finite differences in our DFT code (98 atoms): 313 s on 16 vCPUs (AMD EPYC)."]}